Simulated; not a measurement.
{"series": "Wet etching of In(OH)₂(H₂O)–OZn(OH)(H₂O)₂, with 3 further water molecules", "what_changes": "the etchant", "about": "These values are gathered from the members' own records, and the series may have further members that aren't given here. A pair of members is compared in the methods that have both. The methods disagree on it if two put it in opposite orders, each by more than any stated margin, and it's otherwise too close to tell if one is within that margin. Signs are counted likewise. A percentage is null where the mean size is within the margin. Agreement between methods doesn't show that they're right.", "quantities": [{"quantity": "the free energy of the whole reaction with the neutral reagent, between separate molecules with no explicit water at 25 °C, in kJ/mol", "methods_and_checks": ["Each cluster is a free molecule, whose name gives the bond that breaks after a dash, or as atoms 1 and 2 of its SMILES, and one step's rate isn't a film's etch rate. The functionals' values are def2-TZVPD single points by PySCF 2.15.1, in SMD water unless another continuum is named, on B3LYP-D4's structures, which a learned potential proposed, and with B3LYP-D4's vibrations. Any CCSD(T) is Psi4 1.11's DLPNO, with MP2's correction to the basis limit and ωB97M-V's solvation. The separate reactants are the cluster alone, and the etchant with its waters, each at 1 mol/L but for water, which is pure.", "Against eight measured equilibria, ωB97M-V's net reactions are 28 kJ/mol (109%) too favourable for the four in which HF replaces a borate's OH, and 6 (47%) off on average for the rest.", {"for": ["HF"], "about": "Against the NBS tables (Wagman et al., J. Phys. Chem. Ref. Data 11, Suppl. 2, 1982), ωB97M-V in SMD hydrates a lone HF 14 kJ/mol (43%) too weakly, and a water 4 kJ/mol (16%) too strongly, which by itself makes the side with HF too high."}], "members": [{"member": "water", "note": "The form of [OH][Zn](<-[OH2])(<-[OH2])[O][In]([OH])([OH])<-[OH2] that is used has OH(In) and OH(In)(Zn) in place of the named form's O(In)(Zn) and OH₂(In), since none was found that is clearly lower by ωB97M-V.", "ωB97M-V": 57.3, "PBE0-D3(BJ)": 64.5, "r²SCAN-D4": 64.8, "LC-ωPBE-D3(BJ)": 61.2, "CCSD(T)": 54.2, "ωB97M-V in C-PCM": 79.0}, {"member": "HF", "note": "The form of [OH][Zn](<-[OH2])(<-[OH2])[O][In]([OH])([OH])<-[OH2] that is used has OH(In) and OH(In)(Zn) in place of the named form's O(In)(Zn) and OH₂(In), since none was found that is clearly lower by ωB97M-V.", "ωB97M-V": 15.8, "PBE0-D3(BJ)": 24.1, "r²SCAN-D4": 21.6, "LC-ωPBE-D3(BJ)": 17.4, "CCSD(T)": 15.1, "ωB97M-V in C-PCM": 39.4}, {"member": "H₃PO₄", "note": "The form of [OH][Zn](<-[OH2])(<-[OH2])[O][In]([OH])([OH])<-[OH2] that is used has OH(In) and OH(In)(Zn) in place of the named form's O(In)(Zn) and OH₂(In), since none was found that is clearly lower by ωB97M-V.", "ωB97M-V": 14.2, "PBE0-D3(BJ)": 18.5, "r²SCAN-D4": 19.8, "LC-ωPBE-D3(BJ)": 16.2, "CCSD(T)": 11.3, "ωB97M-V in C-PCM": 41.9}, {"member": "HCl", "note": "The form of [OH][Zn](<-[OH2])(<-[OH2])[O][In]([OH])([OH])<-[OH2] that is used has OH(In) and OH(In)(Zn) in place of the named form's O(In)(Zn) and OH₂(In), since none was found that is clearly lower by ωB97M-V.", "ωB97M-V": -31.6, "PBE0-D3(BJ)": -28.6, "r²SCAN-D4": -24.4, "LC-ωPBE-D3(BJ)": -26.0, "CCSD(T)": -34.2, "ωB97M-V in C-PCM": -9.5}, {"member": "H₂O₂, keeping its O–O bond", "note": "The form of [OH][Zn](<-[OH2])(<-[OH2])[O][In]([OH])([OH])<-[OH2] that is used has OH(In) and OH(In)(Zn) in place of the named form's O(In)(Zn) and OH₂(In), since none was found that is clearly lower by ωB97M-V.", "ωB97M-V": 71.1, "PBE0-D3(BJ)": 77.2, "r²SCAN-D4": 73.7, "LC-ωPBE-D3(BJ)": 77.2, "CCSD(T)": 68.5, "ωB97M-V in C-PCM": 92.7}, {"member": "oxalic acid", "note": "The form of [OH][Zn](<-[OH2])(<-[OH2])[O][In]([OH])([OH])<-[OH2] that is used has OH(In) and OH(In)(Zn) in place of the named form's O(In)(Zn) and OH₂(In), since none was found that is clearly lower by ωB97M-V.", "ωB97M-V": 17.1, "PBE0-D3(BJ)": 20.3, "r²SCAN-D4": 21.3, "LC-ωPBE-D3(BJ)": 19.9, "CCSD(T)": 14.4, "ωB97M-V in C-PCM": 39.6}], "agreement": {"margin": 4.0, "all methods": {"on_each_member's_sign": {"agree": 6, "disagree": 0}, "on_each_pair's_order": {"agree": 12, "disagree": 0, "too_close_to_tell": 3}}, "PBE0-D3(BJ) against ωB97M-V": {"on_each_member's_sign": {"agree": 6, "disagree": 0}, "on_each_pair's_order": {"agree": 12, "disagree": 0, "too_close_to_tell": 3}, "mean_difference": 5.35, "mean_absolute_difference_as_percent_of_the_mean_size": 15.5, "mean_absolute_difference_in_changes_between_members_as_percent_of_their_mean_size": 6.3}, "r²SCAN-D4 against ωB97M-V": {"on_each_member's_sign": {"agree": 6, "disagree": 0}, "on_each_pair's_order": {"agree": 12, "disagree": 0, "too_close_to_tell": 3}, "mean_difference": 5.48, "mean_absolute_difference_as_percent_of_the_mean_size": 15.9, "mean_absolute_difference_in_changes_between_members_as_percent_of_their_mean_size": 5.2}, "LC-ωPBE-D3(BJ) against ωB97M-V": {"on_each_member's_sign": {"agree": 6, "disagree": 0}, "on_each_pair's_order": {"agree": 12, "disagree": 0, "too_close_to_tell": 3}, "mean_difference": 3.67, "mean_absolute_difference_as_percent_of_the_mean_size": 10.6, "mean_absolute_difference_in_changes_between_members_as_percent_of_their_mean_size": 5.3}, "CCSD(T) against ωB97M-V": {"on_each_member's_sign": {"agree": 6, "disagree": 0}, "on_each_pair's_order": {"agree": 12, "disagree": 0, "too_close_to_tell": 3}, "mean_difference": -2.43, "mean_absolute_difference_as_percent_of_the_mean_size": 7.0, "mean_absolute_difference_in_changes_between_members_as_percent_of_their_mean_size": 2.0}, "ωB97M-V in C-PCM against ωB97M-V": {"on_each_member's_sign": {"agree": 6, "disagree": 0}, "on_each_pair's_order": {"agree": 12, "disagree": 0, "too_close_to_tell": 3}, "mean_difference": 23.2, "mean_absolute_difference_as_percent_of_the_mean_size": 67.2, "mean_absolute_difference_in_changes_between_members_as_percent_of_their_mean_size": 5.7}}}, {"quantity": "the free-energy barrier at 25 °C, in kJ/mol, as the largest rise from the separate reactants, their complex or an intermediate", "methods_and_checks": ["Each cluster is a free molecule, whose name gives the bond that breaks after a dash, or as atoms 1 and 2 of its SMILES, and one step's rate isn't a film's etch rate. The functionals' values are def2-TZVPD single points by PySCF 2.15.1, in SMD water unless another continuum is named, on B3LYP-D4's structures, which a learned potential proposed, and with B3LYP-D4's vibrations. Any CCSD(T) is Psi4 1.11's DLPNO, with MP2's correction to the basis limit and ωB97M-V's solvation. The separate reactants are the cluster alone, and the etchant with its waters, each at 1 mol/L but for water, which is pure. Every method's barrier is along the path whose top is the lowest found by ωB97M-V, though it may start from a minimum beside that path, and every method's highest free energy is on that same path, which needn't be the lowest by the other methods. These calculations missed their check against measurements. ωB97M-V's barriers are 13 kJ/mol (17%) off on average for molecules in water, and order 49 of 53 clearly different pairs rightly, but its differences are about as far off as the measured ones are large. Against films' etch rates it's 27 kJ/mol (30%) off for Si, Ge and their compounds, and 44 (54%) too low for metals' oxides. It orders only 24 of 35 clear pairs of films rightly, and wrongly makes nitride faster than silica in dilute HF, and Ge slower than Si in H₂O₂.", "A metal starts with at most four neighbours here, fewer than it has in many solids, and so may react far more easily than its film. Its levels include its uptake of water, which is taken to be fast, so they aren't like for like with a nonmetal's. It can take up only the case's own few waters, which it shares with any second metal, so it may still have too few.", {"for": ["OH⁻", "H₃O⁺ (hydrolysis)"], "about": "Water's own path also runs in such a bath, so a barrier above water's doesn't mean that this etchant slows the step."}, {"for": ["HF with H₃O⁺", "HCl"], "about": "The etchant's parts start together, and the cost of bringing them together from a dilute bath is left out."}], "members": [{"member": "OH⁻", "note": "Hydrolysis. The cluster's form has OH(In) and OH(In)(Zn) in place of the named form's O(In)(Zn) and OH₂(In), since none was found that is clearly lower by ωB97M-V.", "ωB97M-V": 38.8, "PBE0-D3(BJ)": 34.2, "r²SCAN-D4": 40.9, "LC-ωPBE-D3(BJ)": 36.8, "ωB97M-V in C-PCM": 44.2}, {"member": "H₃O⁺ (hydrolysis)", "note": "Hydrolysis. The cluster's form has OH(In) and OH(In)(Zn) in place of the named form's O(In)(Zn) and OH₂(In), since none was found that is clearly lower by ωB97M-V.", "ωB97M-V": 38.8, "PBE0-D3(BJ)": 30.6, "r²SCAN-D4": 30.7, "LC-ωPBE-D3(BJ)": 33.7, "ωB97M-V in C-PCM": 38.7}, {"member": "HF", "note": "Binding first. The cluster's form has OH(In) and OH(In)(Zn) in place of the named form's O(In)(Zn) and OH₂(In), since none was found that is clearly lower by ωB97M-V.", "ωB97M-V": 34.7, "r²SCAN-D4": 32.1, "LC-ωPBE-D3(BJ)": 37.8, "ωB97M-V in C-PCM": 26.8}, {"member": "F⁻", "note": "Binding first. The cluster's form has OH(In) and OH(In)(Zn) in place of the named form's O(In)(Zn) and OH₂(In), since none was found that is clearly lower by ωB97M-V.", "PBE0-D3(BJ)": 31.3, "r²SCAN-D4": 32.3, "LC-ωPBE-D3(BJ)": 33.3, "ωB97M-V in C-PCM": 36.9}, {"member": "HF₂⁻", "note": "Binding first. The cluster's form has OH(In) and OH(In)(Zn) in place of the named form's O(In)(Zn) and OH₂(In), since none was found that is clearly lower by ωB97M-V.", "ωB97M-V": 34.2, "PBE0-D3(BJ)": 26.3, "r²SCAN-D4": 32.5, "LC-ωPBE-D3(BJ)": 30.0, "ωB97M-V in C-PCM": 38.0}, {"member": "HF with H₃O⁺", "note": "Binding first. Its zero leaves out the coming together of HF and H₃O⁺ from a dilute bath, whose free energy is +21 kJ/mol by ωB97M-V at 1 mol/L, from three waters round each. The cluster's form has OH(In) and OH(In)(Zn) in place of the named form's O(In)(Zn) and OH₂(In), since none was found that is clearly lower by ωB97M-V.", "ωB97M-V": 48.1, "r²SCAN-D4": 38.6, "LC-ωPBE-D3(BJ)": 43.9, "ωB97M-V in C-PCM": 53.7}, {"member": "H₃PO₄", "note": "Binding first. The cluster's form has OH(In) and OH(In)(Zn) in place of the named form's O(In)(Zn) and OH₂(In), since none was found that is clearly lower by ωB97M-V.", "ωB97M-V": 35.9, "PBE0-D3(BJ)": 28.7, "r²SCAN-D4": 27.1, "LC-ωPBE-D3(BJ)": 31.6, "ωB97M-V in C-PCM": 44.5}, {"member": "HCl", "note": "Binding first. Its zero leaves out the coming together of Cl⁻ and H₃O⁺ from a dilute bath, whose free energy is +22 kJ/mol by ωB97M-V at 1 mol/L, from three waters round each. The cluster's form has OH(In) and OH(In)(Zn) in place of the named form's O(In)(Zn) and OH₂(In), since none was found that is clearly lower by ωB97M-V.", "ωB97M-V": 34.3, "r²SCAN-D4": 29.5, "ωB97M-V in C-PCM": 32.7}, {"member": "H₂O₂, keeping its O–O bond", "note": "Binding first. The cluster's form has OH(In) and OH(In)(Zn) in place of the named form's O(In)(Zn) and OH₂(In), since none was found that is clearly lower by ωB97M-V.", "ωB97M-V": 30.9, "PBE0-D3(BJ)": 35.9, "r²SCAN-D4": 30.2, "LC-ωPBE-D3(BJ)": 37.0, "ωB97M-V in C-PCM": 27.7}, {"member": "oxalic acid", "note": "Binding first. The cluster's form has OH(In) and OH(In)(Zn) in place of the named form's O(In)(Zn) and OH₂(In), since none was found that is clearly lower by ωB97M-V. Its record lists a doubt.", "ωB97M-V": 51.4, "PBE0-D3(BJ)": 43.5, "r²SCAN-D4": 44.0, "LC-ωPBE-D3(BJ)": 47.0, "ωB97M-V in C-PCM": 53.3}]}, {"quantity": "the path's highest free energy above the separate reactants at 25 °C, in kJ/mol", "methods_and_checks": ["Each cluster is a free molecule, whose name gives the bond that breaks after a dash, or as atoms 1 and 2 of its SMILES, and one step's rate isn't a film's etch rate. The functionals' values are def2-TZVPD single points by PySCF 2.15.1, in SMD water unless another continuum is named, on B3LYP-D4's structures, which a learned potential proposed, and with B3LYP-D4's vibrations. Any CCSD(T) is Psi4 1.11's DLPNO, with MP2's correction to the basis limit and ωB97M-V's solvation. The separate reactants are the cluster alone, and the etchant with its waters, each at 1 mol/L but for water, which is pure. Every method's barrier is along the path whose top is the lowest found by ωB97M-V, though it may start from a minimum beside that path, and every method's highest free energy is on that same path, which needn't be the lowest by the other methods. These calculations missed their check against measurements. ωB97M-V's barriers are 13 kJ/mol (17%) off on average for molecules in water, and order 49 of 53 clearly different pairs rightly, but its differences are about as far off as the measured ones are large. Against films' etch rates it's 27 kJ/mol (30%) off for Si, Ge and their compounds, and 44 (54%) too low for metals' oxides. It orders only 24 of 35 clear pairs of films rightly, and wrongly makes nitride faster than silica in dilute HF, and Ge slower than Si in H₂O₂.", "A metal starts with at most four neighbours here, fewer than it has in many solids, and so may react far more easily than its film. Its levels include its uptake of water, which is taken to be fast, so they aren't like for like with a nonmetal's. It can take up only the case's own few waters, which it shares with any second metal, so it may still have too few.", {"for": ["OH⁻", "H₃O⁺ (hydrolysis)"], "about": "Water's own path also runs in such a bath, so a barrier above water's doesn't mean that this etchant slows the step."}, {"for": ["HF with H₃O⁺", "HCl"], "about": "The etchant's parts start together, and the cost of bringing them together from a dilute bath is left out."}], "members": [{"member": "OH⁻", "ωB97M-V": 0.5, "PBE0-D3(BJ)": 1.5, "r²SCAN-D4": -7.5, "LC-ωPBE-D3(BJ)": 8.6, "ωB97M-V in C-PCM": -19.9}, {"member": "H₃O⁺ (hydrolysis)", "ωB97M-V": -20.3, "PBE0-D3(BJ)": -10.8, "r²SCAN-D4": -29.3, "LC-ωPBE-D3(BJ)": -9.2, "ωB97M-V in C-PCM": -37.8}, {"member": "HF", "ωB97M-V": -10.5, "r²SCAN-D4": -22.7, "LC-ωPBE-D3(BJ)": -3.0, "ωB97M-V in C-PCM": -29.2}, {"member": "F⁻", "ωB97M-V": 26.1, "PBE0-D3(BJ)": 31.3, "r²SCAN-D4": 6.3, "LC-ωPBE-D3(BJ)": 33.3, "ωB97M-V in C-PCM": 1.6}, {"member": "HF₂⁻", "ωB97M-V": 10.5, "PBE0-D3(BJ)": 13.4, "r²SCAN-D4": -4.4, "LC-ωPBE-D3(BJ)": 17.6, "ωB97M-V in C-PCM": -1.9}, {"member": "HF with H₃O⁺", "ωB97M-V": -78.9, "r²SCAN-D4": -81.8, "LC-ωPBE-D3(BJ)": -63.1, "ωB97M-V in C-PCM": -104.6}, {"member": "H₃PO₄", "ωB97M-V": -55.8, "PBE0-D3(BJ)": -41.4, "r²SCAN-D4": -64.1, "LC-ωPBE-D3(BJ)": -44.9, "ωB97M-V in C-PCM": -61.4}, {"member": "HCl", "ωB97M-V": -51.1, "PBE0-D3(BJ)": -31.9, "r²SCAN-D4": -52.7, "LC-ωPBE-D3(BJ)": -40.6, "ωB97M-V in C-PCM": -73.3}, {"member": "H₂O₂, keeping its O–O bond", "ωB97M-V": 18.1, "PBE0-D3(BJ)": 26.8, "r²SCAN-D4": -0.2, "LC-ωPBE-D3(BJ)": 29.7, "ωB97M-V in C-PCM": 1.4}, {"member": "oxalic acid", "ωB97M-V": -73.0, "PBE0-D3(BJ)": -54.1, "r²SCAN-D4": -76.4, "LC-ωPBE-D3(BJ)": -57.2}]}]}